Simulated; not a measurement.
{"title": "HCl splitting its H–Cl bond, from starts over Hf and O, on bare amorphous HfO₂", "sort": "an etchant's dissociation", "process": "chemical etching, by neutral molecules or atoms in a vacuum, with no ions, light or solvent", "equation": "the surface + HCl(g) → Cl (on 1 Hf) + H (on 1 O)", "notation": "A star marks an atom that is bound to the rest of the solid, a dot a dangling bond, and (g) one molecule or atom in the gas.", "surface": "bare amorphous HfO₂.", "molecules": ["HCl, hydrogen chloride"], "series": [{"series": "A molecule parts over two of the surface's atoms (the proton's relay: none; the surface: bare amorphous HfO₂; the atoms to which its halves are drawn: Hf and O)", "what_changes": "the etchant", "here": "HCl"}, {"series": "A molecule parts over two of the surface's atoms (the etchant: HCl; the proton's relay: none; the atoms to which its halves are drawn: a cation and O)", "what_changes": "the surface and its site", "here": "bare amorphous HfO₂; Hf and O"}, {"series": "A molecule parts over two of the surface's atoms (the etchant: HCl; the proton's relay: none; the surface: bare amorphous HfO₂; the atoms to which its halves are drawn: Hf and O; the earlier steps' gas: HCl)", "what_changes": "the number of earlier steps on that atom", "here": "0"}], "method": {"slab": "The slab was cut from a glass that the learned potential PET-MAD-S 1.6 quenched from the melt, and that r²SCAN+rVV10 relaxed to zero stress. Its lower part is held, and carries three split water molecules. That potential placed the water, and annealed the slab, and r²SCAN+rVV10 then chose among several forms. For this record DFT relaxed all but the 49 held atoms of the slab's 93 (Hf₂₈H₆O₅₉), in a periodic cell of 11.05 by 10.82 Å at 92° (1.19 nm²) that is 27.5 Å high.", "dft": "Plane-wave PAW DFT, with a cutoff of 540 eV (around which the plane waves fade out), the Γ point alone, Gaussian smearing of 0.01 eV and a dipole correction. Each gas is one molecule in a box, at the same cutoff. Structures were converged on r²SCAN+rVV10's own forces, to 0.03 eV/Å unless a doubt says otherwise, by our optimiser, in which a learned potential only chooses the next point. Each energy is then a single point with a search for lower electronic states, magnetic ones included. The values in HSE06-D3(BJ), rev-vdW-DF2, RPBE and ωB97M-V are such single points on r²SCAN+rVV10's structures, and not those methods' own minima or saddles. RPBE has no dispersion term, so can put a state that dispersion binds, as it does a large adsorbed molecule, far too high.", "search": "Paths were searched with the potential PET-MAD (PET-MAD-S 1.6, learned from r²SCAN without spin), with D3(BJ) added. From 16 choices of reacting atoms it relaxed 80 poses with the bonds half made, tried to climb from 16 of them to saddles, and drove the bonds from 10 other starts, and found 10 paths, repeats included. The choices were of these sorts: over two bonded atoms; over two atoms that aren't bonded. One of the lowest paths was then tried in DFT. A lower path, or another reaction altogether, may exist. Any barrier between the gas and the path's start wasn't searched for in DFT. Beside those counts, a second search from 40 new starts, with another learned potential, offered DFT two further paths. DFT also relaxed an adsorbed form that was built from a like step's. That gave the adsorbed complex.", "zero_point_terms": "They are harmonic, from the vibrations of 12 atoms at and around the reacting bonds, with all the others held."}, "known_errors": ["This sort of step hasn't been checked against measurements. Where 17 saddles from the same search were set against experiments, mostly for small molecules on silicon and metals, r²SCAN+rVV10's energy from the gas was off by 0.38 eV on average (70% of their mean size), and too low in 16.", "In a random 44 steps with a whole barrier, a harder search from another seed moved that by a mean 0.04 eV (3%), and lowered no highest saddle by over 0.05 eV, but in two it found only a barrier 0.3 or 0.5 eV (5 or 48%) higher. Of eight with a partial or stray path, it lowered one by 1.05 eV (75% of those barriers' mean). Of 11 with no barrier, it gave a saddle in one. ", "Energies are electronic ones, extrapolated to no smearing, with no zero-point, thermal or entropy terms and no spin–orbit coupling. They hold for this slab and coverage, and the slab's size wasn't varied for this case."], "doubts": ["This is one patch of 1.2 nm² of one glass, whose sites differ from each other and from other patches'."], "reacting_bonds": {"mechanism_searched": "The molecule's Cl is drawn towards Hf, but may end elsewhere. Its H is drawn towards O, but may end elsewhere.", "site_and_mechanism": "over two atoms that aren't bonded", "bonds_to_break": ["Cl94–H95"], "pairs_that_the_search_drew_together": ["Hf79–Cl94", "O72–H95"]}, "outcome": "No barrier was found along this path. DFT followed it downhill to the reacted state. It starts 0.17 eV below the reactants apart, with the gas's nearest atom 2.7 Å from one of the surface's. The gas can also stay whole, as the adsorbed complex, and the barrier from that is unknown. The lowest product found is another form of Cl (on 1 Hf) + H (on 1 O).", "values": [{"quantity": "barrier from the path's start to its end", "definition": "No saddle was found, in r²SCAN+rVV10. The other methods didn't test that.", "eV": {"r²SCAN+rVV10": 0.0}}, {"quantity": "adsorption energy", "definition": "The energy of the adsorbed complex less that of the reactants apart. It's negative where the gas binds, before it reacts. Only places near the reacting sites were searched.", "eV": {"r²SCAN+rVV10": -0.42, "HSE06-D3(BJ)": -0.44, "rev-vdW-DF2": -0.34, "RPBE": 0.07, "ωB97M-V": -0.39}, "agreement": "The slab's 4 methods with dispersion agree on the sign, and span 0.10 eV, or 24% of r²SCAN+rVV10's value. RPBE, without dispersion, has the opposite sign to r²SCAN+rVV10.", "zero_point_term_to_add_eV": {"r²SCAN+rVV10": 0.05}}, {"quantity": "reaction energy", "definition": "The energy of the path's end less that of the reactants apart. It's negative where the step releases energy. The product is the minimum in which this path ends, and may not be the lowest.", "eV": {"r²SCAN+rVV10": -2.24, "HSE06-D3(BJ)": -2.29, "rev-vdW-DF2": -1.96, "RPBE": -1.45, "ωB97M-V": -2.25}, "agreement": "The slab's 4 methods with dispersion agree on the sign, and span 0.33 eV, or 15% of r²SCAN+rVV10's value. RPBE, without dispersion, has the same sign as r²SCAN+rVV10.", "zero_point_term_to_add_eV": {"r²SCAN+rVV10": 0.14}}, {"quantity": "reaction energy to the lowest product found", "definition": "The energy of the same bond's splitting, to the lowest product found, which a separate search for this surface's adsorbed forms had reached, and DFT relaxed again here. No path to that product was calculated. This case's series take this value. In it O82 is bonded to H95, Hf64 and Hf74; Hf84 is bonded to O68, O81, O83, O78, O54 and Cl94; Cl94 is bonded to Hf84; H95 is bonded to O82.", "eV": {"r²SCAN+rVV10": -2.73, "HSE06-D3(BJ)": -2.79, "rev-vdW-DF2": -2.42, "RPBE": -1.83, "ωB97M-V": -2.8}, "agreement": "The slab's 4 methods with dispersion agree on the sign, and span 0.38 eV, or 14% of r²SCAN+rVV10's value. RPBE, without dispersion, has the same sign as r²SCAN+rVV10."}], "states": {"about": "All of these are r²SCAN+rVV10's, unless a key names another method. An atom's number is its place in the cell, and a bonded neighbour is any atom within about 1.3 times the sum of the covalent radii, which at a saddle can be a mere contact. Energies count from the surface before the step, with any arriving gas far away. Stiff vibrations are the harmonic ones above 1300 cm⁻¹, of the atoms around the reacting bonds alone. A slab's gap and edges are those of the whole thin slab at its k-points, surface states and underside included, so they aren't the material's own. Where a molecule has no bound empty level, its LUMO is a state of its box. The dipole is the whole cell's, and is positive where its positive end is on top.", "in_order": [{"state": "the surface before the step", "is": "a minimum", "bonded_neighbours_Å": {"O72": "Hf55 1.97, Hf74 2.01", "Hf79": "O51 1.97, O65 2.06, O75 2.07, O78 2.09, O53 2.17, O81 2.52"}, "bader_charges_e": {"O72": -1.3, "Hf79": 2.65}, "gap_eV": {"r²SCAN+rVV10": 4.29, "HSE06-D3(BJ)": 5.35}, "band_edges_from_the_vacuum_eV": {"r²SCAN+rVV10": {"highest_filled": -7.09, "lowest_empty": -2.8}, "HSE06-D3(BJ)": {"highest_filled": -7.79, "lowest_empty": -2.43}}, "dipole_e_Å": -0.37}, {"state": "the arriving gas", "is": "a molecule of HCl", "lengths_Å": {"Cl94–H95": 1.28}, "stiff_vibrations_per_cm": [2974], "bonded_neighbours_Å": {"Cl94": "H95 1.28", "H95": "Cl94 1.28"}, "bader_charges_e": {"Cl94": -0.29, "H95": 0.29}, "homo_lumo_gap_eV": {"r²SCAN+rVV10": 7.77, "HSE06-D3(BJ)": 8.29}}, {"state": "the adsorbed complex", "is": "a minimum off the path, the lowest that was found with the gas whole, which may lie at another site", "energy_eV": -0.42, "lengths_Å": {"Cl94–H95": 1.31, "Cl94–Hf62": 3.41, "H95–O70": 2.0}, "stiff_vibrations_per_cm": [2553], "bonded_neighbours_Å": {"Hf62": "O42 1.99, O61 2.02, O78 2.04, O80 2.09, O53 2.13, O54 2.20", "O70": "Hf71 1.93, Hf55 2.04", "Cl94": "H95 1.31", "H95": "Cl94 1.31"}, "bader_charges_e": {"Hf62": 2.67, "O70": -1.31, "Cl94": -0.38, "H95": 0.36, "sum over the atoms from the gas": -0.02}, "gap_eV": {"r²SCAN+rVV10": 4.32, "HSE06-D3(BJ)": 5.39}, "dipole_e_Å": -0.44}, {"state": "the path's start", "is": "no minimum, but the point from which DFT's free relaxation began, as the potential's search placed it", "energy_eV": -0.17, "lengths_Å": {"Cl94–H95": 1.28, "Hf79–Cl94": 4.99, "O72–H95": 2.68}}, {"state": "the path's end", "is": "a minimum", "energy_eV": -2.24, "lengths_Å": {"Cl94–H95": 2.19, "Hf79–Cl94": 2.45, "O72–H95": 0.98}, "stiff_vibrations_per_cm": [3547], "bonded_neighbours_Å": {"O72": "H95 0.98, Hf55 2.12, Hf74 2.16", "Hf79": "O51 1.98, O75 2.04, O78 2.12, O53 2.15, O65 2.22, Cl94 2.45", "Cl94": "Hf79 2.45", "H95": "O72 0.98"}, "bader_charges_e": {"O72": -1.32, "Hf79": 2.65, "Cl94": -0.7, "H95": 0.61, "sum over the atoms from the gas": -0.08}, "gap_eV": {"r²SCAN+rVV10": 4.3, "HSE06-D3(BJ)": 5.38}, "dipole_e_Å": -0.43, "other_bonds_since_the_reactants": "Hf79–O81 parted"}]}, "structures": {"about": "Positions in Å of the reacting groups and the atoms that hold them, with the vacuum along +z. The minima and saddles are r²SCAN+rVV10's. The slab is periodic in its plane, so two bonded atoms may be printed a cell apart.", "the path's start": "O51 3.77 2.96 14.58; O53 -0.08 3.12 14.18; Hf55 5.05 4.18 15.81; O65 2.01 4.17 13.19; O72 4.53 2.86 17.18; Hf74 4.93 1.08 16.33; O75 1.54 1.28 15.12; O78 0.85 4.96 15.83; Hf79 1.89 3.32 15.05; O81 3.36 5.31 15.57; Cl94 2.43 3.26 20.02; H95 3.64 2.96 19.71", "the path's end": "O51 3.74 3.04 14.76; O53 -0.11 3.09 14.24; Hf55 5.12 4.36 15.77; O65 2.01 4.10 13.20; O72 4.81 2.97 17.35; Hf74 4.94 1.11 16.27; O75 1.53 1.16 15.01; O78 0.97 5.04 15.72; Hf79 1.82 3.17 15.21; O81 3.58 5.60 15.68; Cl94 1.81 2.86 17.64; H95 3.98 3.08 17.86"}, "run_times": ["search for the step's paths with the learned potential PET-MAD and D3(BJ) (95 atoms): 964 s on 16 vCPUs (AMD EPYC).", "starts for a second search with the learned potential PET-MAD and D3(BJ) (95 atoms): 226 s on 8 vCPUs (Intel Xeon).", "searches for saddles and their ends with a learned potential, and not DFT (95 atoms): 8 s on one shared H100.", "single points on a second search's paths with the learned potential PET-MAD and D3(BJ) (95 atoms): 80 s on 4 vCPUs (Intel Xeon).", "r²SCAN+rVV10 relaxation, with the learned potential PET-MAD choosing the steps, 7 runs (93 to 95 atoms): 40 to 528 s each on 16 vCPUs (AMD EPYC, AMD EPYC 9755, Intel Xeon).", "r²SCAN+rVV10 single point, with a search for lower electronic states, 9 runs (93 to 95 atoms): 78 to 249 s each on 16 vCPUs (AMD EPYC, AMD EPYC 9755, Intel Xeon).", "r²SCAN+rVV10 relaxation of a molecule in the DFT code, with the learned potential PET-MAD choosing the steps (2 atoms): 11 s on 8 vCPUs (AMD EPYC).", "r²SCAN+rVV10 single point of a molecule in the DFT code, with a search for lower electronic states (2 atoms): 15 s on 8 vCPUs (AMD EPYC).", "r²SCAN+rVV10 search for saddles and their ends in the DFT code, with the learned potential PET-MAD choosing the steps (95 atoms): 772 s on 16 vCPUs (Intel Xeon).", "rev-vdW-DF2 single point, with a search for lower electronic states, 2 runs (93 to 95 atoms): 115 to 190 s each on 16 vCPUs (AMD EPYC 9755, Intel Xeon).", "RPBE single point, with a search for lower electronic states, 2 runs (93 to 95 atoms): 68 to 155 s each on 16 vCPUs (AMD EPYC 9755, Intel Xeon).", "HSE06-D3(BJ) single point, with a search for lower electronic states, 2 runs (93 to 95 atoms): 18 to 19 s each on one H100.", "ωB97M-V single point, with a search for lower electronic states, 2 runs (93 to 95 atoms): 43 to 61 s each on one H100.", "rev-vdW-DF2 single point of a molecule in the DFT code, with a search for lower electronic states (2 atoms): 12 s on 8 vCPUs (AMD EPYC).", "RPBE single point of a molecule in the DFT code, with a search for lower electronic states (2 atoms): 6 s on 8 vCPUs (AMD EPYC).", "HSE06-D3(BJ) single point of a molecule in the DFT code, with a search for lower electronic states (2 atoms): 14 s on 8 vCPUs (AMD EPYC).", "ωB97M-V single point of a molecule in the DFT code, with a search for lower electronic states (2 atoms): 33 s on 8 vCPUs (AMD EPYC).", "rev-vdW-DF2 single points on 2 structures in the DFT code, with a search for lower electronic states (95 atoms): 201 s on 16 vCPUs (AMD EPYC 9755).", "RPBE single points on 2 structures in the DFT code, with a search for lower electronic states (95 atoms): 152 s on 16 vCPUs (AMD EPYC 9755).", "HSE06-D3(BJ) single points on 2 structures in the DFT code, with a search for lower electronic states (95 atoms): 36 s on one H100.", "ωB97M-V single points on 2 structures in the DFT code, with a search for lower electronic states (95 atoms): 86 s on one H100.", "r²SCAN+rVV10 force constants by finite differences in the DFT code, 3 runs (93 to 95 atoms): 532 to 1,380 s each on 16 vCPUs (AMD EPYC, AMD EPYC 9755).", "r²SCAN+rVV10 force constants by finite differences in the DFT code (2 atoms): 27 s on 8 vCPUs (AMD EPYC)."]}